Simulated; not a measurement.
{"formula": "Ni3InGa2", "space_group": "P6/mmm", "property": "optical response and colour of a metal", "method": {"name": "r²SCAN", "program": "dft", "known_error": "In our tests on 21 metals, its reflectance near 633 nm missed the measured one by 4 percentage points in the median, but by 19 to 28 in copper, TiN and AuAl₂, and in an earlier test by 38 in VN."}, "notes": ["The spectrum is that of independent particles, without local fields or spin–orbit coupling. The free electrons' damping isn't calculated, but taken as 0.1 eV. The transitions between bands are smeared by 0.1 eV, and their lifetimes, which would smooth peaks and dips, are left out.", "A reflectance is a flat surface's at normal incidence, and the colour is that of its mirror reflection in daylight. They and ε are means over polarisations. The film is free-standing and has that mean ε, and the sunlight is AM1.5G. The sphere is far smaller than the wavelength, and a value for a range is a mean over photon energy.", "The lowest plasmon is taken as the first energy at which ε₁ rises through zero with an ε₂ under 2, or under 5 if that zero is sharp. The strongest peak of energy loss can lie far higher. Over 8 eV ε₁ often grazes zero, so the plasmon can be many eV wide, and another zero could have counted. Its energy hasn't been tested against measurement."], "values": {"unscreened_plasma_energy_of_free_electrons_eV": 5.51, "least_unscreened_plasma_energy_over_polarisations_eV": 3.27, "polarisation_of_plasmon_and_onset": "along c", "lowest_plasmon_eV": 14.02, "interband_onset_eV": null, "reflectance_percent": {"450 nm": 49, "550 nm": 59, "633 nm": 65, "650 nm": 66}, "permittivity_at_633_nm": {"ε1": -9.1, "ε2": 16}, "interband_ε2": {"0.5 eV": 23, "0.75 eV": 29, "1 eV": 30, "1.25 eV": 36, "1.5 eV": 31, "2 eV": 15, "3 eV": 8.6, "5 eV": 9.9}, "plasmonic_quality_−ε1/ε2_at_633_nm": 0.58, "colour_CIELAB": {"L*": 82, "a*": 1, "b*": 10, "C*": 10}, "sunlight_absorbed_by_an_opaque_piece_percent": 36, "daylight_through_a_10_nm_film_percent": 33, "width_of_hyperbolic_range_eV": 0.0, "absorption_of_a_small_sphere_in_water_um2_per_um3": {"400 to 700 nm": 23, "700 to 1350 nm": 3.5}, "mean_interband_ε2_from_800_to_2500_nm": 31}, "structure": {"cell": {"a": 5.115, "c": 3.911}, "sites": [["Ni", "3f", 0.5, 0, 0], ["In", "1a", 0, 0, 0], ["Ga", "2d", "1/3", "2/3", 0.5]], "relaxed_in": "r²SCAN", "starting_structure": "a calculated one, made by putting other elements into a structure from the Materials Project or the Crystallography Open Database and relaxing it with the learned potential PET-OMat"}, "ground_state": {"method": "r²SCAN", "program": "dft", "energy_above_hull_meV_per_atom": 0, "magnetic_order": "none"}, "notes_on_the_results": {"notes": ["The free electrons' plasma energy is 5.51 eV (3.3 across c and 8.4 along c). The plasmon is given for light polarised along c, where the crystal conducts best. That polarisation's ε₁ first rises through zero at 3.40 eV, but with an ε₂ of 6.0 that is too damped to count as a plasmon. The lowest zero that is sharp, or has little loss, is the plasmon at 14.02 eV.", "Up to 8 eV, the mean ε₂ of the transitions between bands has local peaks of 36 at 1.3 eV and 12 at 4.5 eV. For light polarised along c, the ε₂ of the transitions between bands is already over 1 at 0.3 eV, the lowest energy that is looked at, so no onset is given. A clear window, in which it stays under 1 just above the plasmon, is looked for only where the plasmon lies under 5 eV.", "At 633 nm, by axis, ε is −6.2 + 18i across c and −15 + 11i along c. Depending on the polarisation, it reflects 60% across c and 76% along c, a contrast of 16 points.", "The absorption of a small sphere of it in water has no strong, clear peak between 0.5 and 5 eV, but rises to 52 μm² per μm³ by 5 eV. The sphere's plasmon needs ε₁ near −3.5 and a small ε₂.", "From 0.47 eV to 1.35 eV, ε₁ is negative for one polarisation and positive for another, and that is the widest of several such stretches. But to count as hyperbolic it has to be larger in size than ε₂ in both, and no such range is 0.05 eV wide. Within that stretch it comes nearest at 0.66 eV, where ε is 19 + 38i across c and −143 + 36i along c."]}, "run_times": {"this_property": ["r²SCAN single point with independent-particle optics (6 atoms, 891 k-points, 43 empty bands, k·p interpolation between the k-points): 4.8 min on 4 vCPUs (AMD EPYC)."]}}